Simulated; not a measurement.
{"formula": "Lu2CoB6", "space_group": "Pbam", "property": "optical response and colour of a metal", "method": {"name": "r²SCAN", "program": "dft", "known_error": "In our tests on 21 metals, its reflectance near 633 nm missed the measured one by 4 percentage points in the median, but by 19 to 28 in copper, TiN and AuAl₂, and in an earlier test by 38 in VN."}, "notes": ["The spectrum is that of independent particles, without local fields or spin–orbit coupling. The free electrons' damping isn't calculated, but taken as 0.1 eV. The transitions between bands are smeared by 0.1 eV, and their lifetimes, which would smooth peaks and dips, are left out.", "A reflectance is a flat surface's at normal incidence, and the colour is that of its mirror reflection in daylight. They and ε are means over polarisations. The film is free-standing and has that mean ε, and the sunlight is AM1.5G. The sphere is far smaller than the wavelength, and a value for a range is a mean over photon energy.", "These are the figures of the magnetic order that is given, and can change much with that order. The plasma energy and colour can be far off if the moments are false.", "The lowest plasmon is taken as the first energy at which ε₁ rises through zero with an ε₂ under 2, or under 5 if that zero is sharp. The strongest peak of energy loss can lie far higher. Over 8 eV ε₁ often grazes zero, so the plasmon can be many eV wide, and another zero could have counted. Its energy hasn't been tested against measurement.", "The remaining notes are on the crystal's structure and ground state.", "r²SCAN can give a metal moments that are too large, or that the real one lacks, and can choose the wrong order."], "values": {"unscreened_plasma_energy_of_free_electrons_eV": 2.33, "least_unscreened_plasma_energy_over_polarisations_eV": 1.68, "polarisation_of_plasmon_and_onset": "along c", "lowest_plasmon_eV": 19.73, "interband_onset_eV": null, "reflectance_percent": {"450 nm": 42, "550 nm": 44, "633 nm": 45, "650 nm": 45}, "permittivity_at_633_nm": {"ε1": 6.8, "ε2": 16}, "interband_ε2": {"0.5 eV": 37, "0.75 eV": 26, "1 eV": 18, "1.25 eV": 20, "1.5 eV": 16, "2 eV": 16, "3 eV": 12, "5 eV": 7.7}, "colour_CIELAB": {"L*": 73, "a*": -1, "b*": 2, "C*": 2}, "sunlight_absorbed_by_an_opaque_piece_percent": 53, "daylight_through_a_10_nm_film_percent": 29, "width_of_hyperbolic_range_eV": 0.0, "absorption_of_a_small_sphere_in_water_um2_per_um3": {"400 to 700 nm": 14, "700 to 1350 nm": 5.8}, "mean_interband_ε2_from_800_to_2500_nm": 22}, "structure": {"cell": {"a": 8.957, "b": 11.308, "c": 3.481}, "sites": [["Lu", "4g", 0.0566, 0.1299, 0], ["Lu", "4g", 0.1757, 0.415, 0], ["Co", "4g", 0.14, 0.6798, 0], ["B", "4h", 0.0154, 0.2888, 0.5], ["B", "4h", 0.0531, 0.5662, 0.5], ["B", "4h", 0.1058, 0.9714, 0.5], ["B", "4h", 0.1338, 0.8162, 0.5], ["B", "4h", 0.2066, 0.2369, 0.5], ["B", "4h", 0.2524, 0.0818, 0.5]], "relaxed_in": "r²SCAN", "starting_structure": "a measured one from the Crystallography Open Database"}, "ground_state": {"method": "r²SCAN", "program": "dft", "energy_above_hull_meV_per_atom": 0, "magnetic_order": "ferromagnetic"}, "notes_on_the_results": {"notes": ["The free electrons' plasma energy is 2.33 eV (1.7 along a, 1.7 along b and 3.2 along c). The plasmon is given for light polarised along c, where the crystal conducts best. That polarisation's ε₁ first rises through zero at 0.98 eV, but with an ε₂ of 15 that is too damped to count as a plasmon. The lowest zero that is sharp, or has little loss, is the plasmon at 19.73 eV.", "For light polarised along c, the ε₂ of the transitions between bands is already over 1 at 0.3 eV, the lowest energy that is looked at, so no onset is given. A clear window, in which it stays under 1 just above the plasmon, is looked for only where the plasmon lies under 5 eV.", "At 633 nm, depending on the polarisation, it reflects 45% along a, 49% along b and 42% along c, a contrast of 7 points.", "The absorption of a small sphere of it in water has no strong, clear peak between 0.5 and 5 eV, but rises to 44 μm² per μm³ by 5 eV. The sphere's plasmon needs ε₁ near −3.5 and a small ε₂.", "From 0.3 eV, the lowest energy that is looked at, to 0.98 eV, ε₁ is negative for one polarisation and positive for another, and that is the widest of several such stretches. But to count as hyperbolic it has to be larger in size than ε₂ in both, and no such range is 0.05 eV wide. Within that stretch it comes nearest at 0.78 eV, where ε is 5.7 + 32i along a, 12 + 25i along b and −11 + 21i along c."]}, "run_times": {"this_property": ["r²SCAN single point with independent-particle optics (36 atoms, 252 k-points, 63-point k-mesh for the optics, 356 bands, k·p interpolation between the k-points, spin-polarised): 3.6 min on 16 vCPUs (AMD EPYC)."]}}